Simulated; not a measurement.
{"formula": "V3IrN", "space_group": "Cmcm", "property": "magnetic ground state among collinear orders", "method": {"name": "r²SCAN", "program": "dft", "known_error": "On metals of V to Ni other than oxides and halides in our tests, it told rightly whether a magnet has a net moment or is an antiferromagnet in 82 of 96, made strong magnets' net moments 14% too large on average, and gave moments to 13 of 22 that have no magnetic order. Its competing phases and elements may have used any of our builds. Put on one zero, their energies agreed within 0.13 meV per atom in nine of ten, but about one magnetic run in fifty ended in another state."}, "notes": ["The moments are spins alone, and a site's is that within a sphere whose radius is about 0.4 of its atom's shortest bond.", "A label such as V1 counts that element's sites, in the structure's order.", "The values with spin–orbit coupling rest on a further run, with no atom moved and the spins started along c. All the others leave it out.", "Plain r²SCAN's moments in the antiferromagnetic metals that we tested were about right where the measured ones are large, but 1 to 2 μB too high where those are about 2 μB or less. Plain r²SCAN also gives moments, small or large, to many metals that have no magnetic order."], "caution": "Some of these results are doubtful; see the notes after them.", "structure": {"cell": {"a": 2.815, "b": 10.488, "c": 8.04}, "sites": [["V", "4c", 0, 0.029, 0.25], ["V", "8f", 0, 0.3733, 0.0364], ["Ir", "4c", 0, 0.7473, 0.25], ["N", "4a", 0, 0, 0]], "relaxed_in": "r²SCAN", "starting_structure": "a calculated one from the Alexandria database"}, "values": {"magnetic_order": "antiferromagnetic", "kind_of_order_is_decided_in_this_method": true, "net_moment_μB_per_formula_unit": 0.0, "site_moments_μB": {"V1": [0.66, -0.66]}, "with_spin_orbit": {"sizes_of_spin_moments_μB": {"V": {"from": 0.0, "to": 0.64}}}, "without_it_on_the_same_k_points": {"sizes_of_spin_moments_μB": {"V": {"from": 0.0, "to": 0.65}}}, "list_of_orders": [{"order": "the ground state's order (spins opposed in all of the V1–V1 pairs at 2.82 Å and all at 4.04 Å)", "energy_meV_per_magnetic_atom": -5.0}, {"order": "no moments", "energy_meV_per_magnetic_atom": 0}]}, "ground_state": {"method": "r²SCAN", "program": "dft", "energy_above_hull_meV_per_atom": 54}, "notes_on_the_results": {"notes": ["By their coarse meshes of k-points, the list's energies can be several meV off.", "Spins are opposed in all of the V1–V1 pairs at 2.82 Å and in all at 4.07 Å. The spins form alternating (112) layers, 2.3 Å apart. The pairs that N bridges at over 140° are V–N–V at 4.07 Å (180°), all opposed. DFT often gives a metal weak moments that the real one lacks, so this one's may not be real.", "This is the lowest state found from 24 collinear starts. The list's distances and energies, per magnetic atom, are from rougher runs with fewer k-points, on the structure relaxed from parallel spins. With the two compared states relaxed and with the full k-points, this state lies 7.8 meV per magnetic atom below the state without moments. The atoms that count as magnetic here are 1/3 of the V.", "In its magnetic order, a distortion shifts atoms by up to 0.01 Å, which is averaged out in the structure that is given."]}}